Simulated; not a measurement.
{"formula": "SiP", "space_group": "R-3m", "property": "band gap under pressure", "method": {"name": "r²SCAN+rVV10, from cells of slightly less and more volume with the shape and atoms relaxed, at 0 K", "program": "dft", "known_error": "In our tests of r²SCAN on nine mostly stiff crystals without moments, the gap's dE/d ln V was on average 1.0 eV from the measured one and its dE/dP 7 meV per GPa, though a soft crystal's error per GPa can be many times that."}, "notes": ["Its molecules, chains or layers are only weakly bound to one another, so the modulus, and any slope per GPa, is rough."], "caution": "The crystal's structure or ground state is in some doubt; see the notes after the results.", "structure": {"cell": {"a": 3.527, "c": 22.805}, "sites": [["Si", "6c", 0, 0, 0.0512], ["P", "6c", 0, 0, 0.2388]], "relaxed_in": "r²SCAN+rVV10", "starting_structure": "a calculated one from the Alexandria database"}, "values": {"gap_slope_with_pressure_meV_per_GPa": -267, "gap_slope_with_log_volume_eV": 8.0, "least_direct_gap_slope_with_log_volume_eV": 2.21, "hydrostatic_bulk_modulus_GPa": 29.9}, "ground_state": {"method": "r²SCAN+rVV10", "program": "dft", "energy_above_hull_meV_per_atom": 0, "band_gap_eV": 0.69, "magnetic_order": "none"}, "notes_on_the_results": {"notes": ["With 2% less and more volume (steps of 0.02 in ln V), and the shape and atoms relaxed, the pressure changes by +0.69 and −0.51 GPa, which is a bulk modulus of 29.9 GPa. Each 1% of volume changes a by 0.10% and c by 0.79%.", "The r²SCAN+rVV10 gap changes by −166 meV when squeezed and by +154 meV when stretched, so dE/d ln V is 8.00 eV and dE/dP is −267.4 meV per GPa.", "The least direct gap changes by −48 meV when squeezed and by +41 meV when stretched, so its dE/d ln V is 2.21 eV and its dE/dP is −73.9 meV per GPa.", "The remaining notes are on the crystal's structure and ground state.", "At its size, the gap in r²SCAN+rVV10 is typically 20 to 40% too narrow, by our tests, and can be under half the real one."]}, "run_times": {"this_property": ["r²SCAN+rVV10 relaxation in a fixed cell, 7 runs (4 atoms, 578 k-points): from 5 s (1 step) to 11 s (4 steps) on 4 vCPUs (AMD EPYC), summing to 56 s.", "r²SCAN+rVV10 single point with band energies, 3 runs (4 atoms, 338 k-points, bands at 38 k-points): 3 to 6 s each on 4 vCPUs (AMD EPYC), summing to 13 s.", "Together these used 4.6 vCPU-minutes."]}}